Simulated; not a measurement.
{"material": "amorphous Si₈₉Sr₁₁ oxynitride with 63% N", "family": "silicate glasses and oxynitrides", "design": {"base": "Si", "second": "Sr", "second_percent": 11, "third": null, "third_percent": 0, "fourth": null, "fourth_percent": 0, "nitrogen": 63}, "nominal_atomic_percent": {"N": 37.15, "O": 21.82, "Si": 36.52, "Sr": 4.51}, "method": "One cell of this glass, which learned potentials quenched from the melt and DFT then relaxed. One cell's values scatter about the glass's. Springs kept the hot anions from pairing. So fast a quench leaves more disorder than a real glass has, and the composition may really crystallise or unmix. VASP then calculated the cells in r²SCAN+rVV10 at one k-point, without spin. A cell counts as relaxed if no force is over 0.15 eV/Å. A learned potential proposes how the ions follow a strain or a field, and directions in which it slides are pinned. That can leave one cell's modulus a fifth too high. The moduli are Voigt's averages, an upper bound. Neighbours are counted within 1.32 times the cation's usual distance to its three nearest anions, and their means are over the cations. The mean bond length averages each kind of bond's median. The formation energy is from the elements' crystals and molecules, whose runs had their own cutoff and k-meshes, with no correction. The electrons' responses are plain r²SCAN's. The spectrum is of independent electrons on a finer mesh, with the empty bands raised by HSE06's shift. Tauc's line is fitted where α is 30,000 to 200,000 per cm, and no gap is given where it ends well below the cells' lowest transitions. The index is at 633 nm, from ε∞ in a finite field, with that spectrum's dispersion.", "check_against_measurements": {"summary": "Against measurements on dense films and bulk glasses of oxides and oxynitrides, this method's mean error, and its root-mean-square error in a change, were: density 1% low and 5% (45 cases); Young's modulus 18% low and 21% (29 cases); index 1% high and 3% (34 cases); dielectric constant κ 3% low and 37% (76 cases); Tauc gap 13% low and 23% (31 cases, and 1 with no value). Over amorphous materials of all sorts, they were 1% high and 2% for 50 bond lengths, and 1% high and 13% for 53 coordination numbers. No formation energy or thermal conductivity was compared.", "properties": {"density": {"bar": "met", "least_change_taken_as_resolved": "12%"}, "Young's modulus": {"bar": "missed, with an error in a change of 21% (23% among films), against a bar of 11% and 64% for predicting no change", "least_change_taken_as_resolved": "26%"}, "refractive index": {"bar": "missed, with an error in a change of 4.1% among films, against a bar of 3.5% and 19% for predicting no change", "least_change_taken_as_resolved": "7%"}, "dielectric constant κ": {"bar": "missed, with an error in a change of 37% (45% among films), against a bar of 15% and 90% for predicting no change", "least_change_taken_as_resolved": "45%"}, "Tauc gap": {"bar": "missed, with an error in a change of 23%, against a bar of 9% and 39% for predicting no change", "least_change_taken_as_resolved": "26%"}, "mean bond length": {"bar": "missed, with an error in a change of 2.7% among films, against a bar of 2% and 22% for predicting no change", "least_change_taken_as_resolved": "4%"}, "mean coordination number": {"bar": "missed, with an error in a change of 13% (15% among films), against a bar of 10% and 69% for predicting no change", "least_change_taken_as_resolved": "17%"}}}, "atoms_in_the_cell": {"N": 38, "O": 22, "Si": 37, "Sr": 5}, "density_g_per_cm3": 2.846, "youngs_modulus_gpa": 126.187, "mean_coordination": 4.357, "mean_bond_length_angstrom": 1.909, "formation_energy_ev_per_atom": -1.779, "bulk_modulus_gpa": 94.418, "shear_modulus_gpa": 49.398, "failures": [], "structure_from_the_learned_potential": {"cubic_cell_side_angstrom": 11.142, "positions_angstrom": {"N": [[6.757, 3.52, 7.105], [4.368, 8.224, 5.443], [3.556, 8.55, 2.598], [0.762, 9.879, 3.56], [1.08, 5.224, 0.678], [0.192, 3.132, 1.796], [5.726, 5.752, 6.623], [7.642, 9.449, 5.742], [6.465, 1.831, 9.52], [10.687, 1.534, 4.344], [9.401, 4.572, 0.467], [1.758, 7.703, 4.804], [6.221, 8.622, 1.53], [8.687, 2.88, 2.611], [10.493, 0.628, 1.94], [9.084, 0.684, 6.578], [7.108, 1.159, 4.587], [7.161, 10.793, 11.142], [0.773, 5.732, 3.107], [10.977, 3.065, 6.965], [3.097, 7.085, 7.352], [1.418, 5.234, 5.795], [4.624, 1.587, 7.28], [9.14, 10.39, 4.044], [1.685, 9.529, 6.369], [2.632, 3.582, 3.011], [3.457, 6.006, 4.036], [4.627, 3.638, 5.083], [0.088, 3.085, 10.011], [10.287, 8.393, 5.488], [1.506, 4.636, 8.176], [5.824, 8.241, 7.826], [6.751, 3.79, 0.555], [5.955, 2.349, 2.772], [4.145, 0.932, 4.556], [10.528, 9.744, 7.977], [8.739, 7.549, 7.648], [5.195, 4.045, 9.08]], "O": [[2.053, 10.578, 1.335], [9.125, 0.575, 9.356], [1.864, 10.77, 8.873], [0.578, 0.629, 6.703], [8.265, 7.833, 3.512], [1.275, 8.01, 1.453], [8.966, 6.921, 10.299], [4.631, 9.916, 0.293], [9.881, 5.071, 8.544], [8.627, 2.016, 0.072], [7.304, 5.706, 8.957], [7.241, 4.07, 4.544], [0.381, 7.166, 7.625], [5.682, 10.931, 2.56], [5.792, 7.038, 3.503], [4.937, 4.732, 2.4], [4.496, 2.971, 0.33], [2.398, 2.581, 6.024], [7.77, 9.963, 8.269], [4.292, 7.27, 0.054], [10.142, 7.002, 1.432], [7.6, 6.445, 1.422]], "Si": [[7.381, 2.655, 3.693], [8.148, 11.132, 5.272], [2.774, 8.262, 6.08], [11.06, 3.881, 8.551], [7.799, 0.932, 10.325], [0.969, 10.482, 7.587], [5.768, 2.478, 8.037], [3.99, 2.102, 5.766], [6.26, 4.898, 8.028], [1.403, 3.722, 6.581], [7.0, 7.511, 2.539], [1.33, 4.3, 2.296], [8.837, 8.836, 4.64], [1.619, 6.116, 7.279], [7.351, 8.712, 7.267], [10.252, 2.126, 2.696], [6.089, 10.304, 1.129], [10.298, 8.184, 7.211], [1.931, 9.286, 2.246], [4.254, 7.513, 3.853], [5.8, 3.168, 10.414], [8.834, 6.254, 8.784], [4.873, 7.246, 6.818], [11.023, 3.961, 0.267], [5.461, 3.437, 1.631], [3.924, 4.422, 3.68], [9.157, 10.82, 8.002], [10.559, 11.019, 3.401], [4.484, 8.44, 1.122], [9.007, 6.192, 0.653], [0.692, 8.968, 4.999], [6.079, 4.265, 5.686], [1.794, 6.09, 4.392], [0.546, 6.594, 1.649], [8.334, 3.33, 0.958], [5.566, 0.936, 3.701], [10.553, 1.585, 6.114]], "Sr": [[6.71, 8.099, 10.239], [2.162, 1.169, 3.121], [4.299, 10.742, 8.896], [0.32, 0.542, 10.813], [3.157, 5.284, 10.303]]}}, "structure_relaxed_by_dft": {"cubic_cell_side_angstrom": 11.128, "positions_angstrom": {"N": [[6.75, 3.513, 7.096], [4.363, 8.213, 5.441], [3.567, 8.555, 2.602], [0.758, 9.861, 3.551], [1.078, 5.215, 0.667], [0.199, 3.116, 1.788], [5.73, 5.749, 6.608], [7.628, 9.432, 5.736], [6.467, 1.825, 9.514], [10.667, 1.526, 4.329], [9.393, 4.57, 0.463], [1.756, 7.692, 4.796], [6.228, 8.62, 1.54], [8.672, 2.883, 2.604], [10.46, 0.618, 1.926], [9.064, 0.677, 6.564], [7.094, 1.165, 4.576], [7.204, 10.764, 0.009], [0.771, 5.724, 3.098], [10.954, 3.06, 6.948], [3.092, 7.07, 7.35], [1.426, 5.226, 5.789], [4.618, 1.58, 7.27], [9.12, 10.369, 4.039], [1.675, 9.511, 6.367], [2.628, 3.584, 3.012], [3.455, 6.005, 4.035], [4.624, 3.632, 5.075], [0.081, 3.063, 9.994], [10.27, 8.373, 5.485], [1.495, 4.617, 8.169], [5.806, 8.226, 7.832], [6.733, 3.796, 0.55], [5.942, 2.359, 2.772], [4.134, 0.932, 4.55], [10.504, 9.726, 7.968], [8.713, 7.531, 7.633], [5.18, 4.033, 9.068]], "O": [[2.068, 10.571, 1.335], [9.124, 0.589, 9.336], [1.844, 10.764, 8.869], [0.56, 0.625, 6.694], [8.267, 7.802, 3.51], [1.294, 7.999, 1.453], [8.965, 6.917, 10.28], [4.653, 9.906, 0.277], [9.854, 5.052, 8.536], [8.62, 2.028, 0.073], [7.282, 5.692, 8.962], [7.238, 4.088, 4.534], [0.376, 7.152, 7.628], [5.662, 10.934, 2.543], [5.791, 7.018, 3.502], [4.925, 4.741, 2.384], [4.479, 2.951, 0.329], [2.393, 2.576, 6.019], [7.749, 9.953, 8.263], [4.305, 7.262, 0.058], [10.139, 7.01, 1.418], [7.591, 6.438, 1.41]], "Si": [[7.37, 2.667, 3.689], [8.125, 11.117, 5.262], [2.768, 8.248, 6.073], [11.033, 3.866, 8.538], [7.804, 0.934, 10.315], [0.953, 10.463, 7.578], [5.77, 2.462, 8.026], [3.987, 2.1, 5.761], [6.246, 4.887, 8.018], [1.397, 3.716, 6.574], [6.996, 7.493, 2.54], [1.33, 4.295, 2.283], [8.824, 8.817, 4.638], [1.615, 6.103, 7.279], [7.329, 8.697, 7.262], [10.231, 2.118, 2.683], [6.108, 10.302, 1.131], [10.277, 8.166, 7.208], [1.944, 9.277, 2.251], [4.255, 7.508, 3.854], [5.788, 3.16, 10.399], [8.811, 6.241, 8.77], [4.866, 7.234, 6.814], [11.011, 3.95, 0.259], [5.445, 3.438, 1.627], [3.923, 4.423, 3.676], [9.138, 10.806, 7.989], [10.533, 10.994, 3.385], [4.492, 8.44, 1.127], [9.003, 6.189, 0.646], [0.685, 8.952, 4.992], [6.075, 4.262, 5.68], [1.792, 6.077, 4.385], [0.554, 6.586, 1.641], [8.315, 3.339, 0.957], [5.554, 0.945, 3.692], [10.524, 1.584, 6.098]], "Sr": [[6.728, 8.119, 10.228], [2.148, 1.171, 3.135], [4.26, 10.712, 8.868], [0.345, 0.536, 10.808], [3.172, 5.296, 10.288]]}}, "run_times": ["melt and quench on the learned potential PET-MAD-S 1.6 (with VASP's single points, to correct its pressure), 6 runs (98 to 103 atoms): 4,886 to 5,483 s each on 4 vCPUs (AMD EPYC).", "r²SCAN+rVV10 relaxation in VASP, 6 runs (98 to 103 atoms): 187 to 1,903 s each on 16 vCPUs (AMD EPYC, Intel Xeon).", "r²SCAN response to a field in VASP, 4 runs (98 to 102 atoms): 1,285 to 1,693 s each on 16 vCPUs (AMD EPYC).", "r²SCAN+rVV10 force constants in VASP, 4 runs (98 to 102 atoms): 441 to 693 s each on 16 vCPUs (AMD EPYC, Intel Xeon).", "r²SCAN+rVV10 elastic constants in VASP, 6 runs (98 to 103 atoms): 539 to 1,366 s each on 16 vCPUs (AMD EPYC, Intel Xeon).", "HSE06 levels in VASP, 4 runs (98 to 102 atoms): 139 to 166 s each on 16 vCPUs (AMD EPYC).", "r²SCAN optical spectrum in VASP, 4 runs (98 to 102 atoms): 589 to 737 s each on 16 vCPUs (AMD EPYC, Intel Xeon).", "r²SCAN response to a field in VASP (again, by damped steps, as the Born charges had missed their sum rule) (98 atoms): 1,887 s on 16 vCPUs (AMD EPYC)."]}